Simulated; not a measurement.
{"fragment": "CH3NC(CH2)NCH3", "formula": "C4H8N2", "face": "IrSi(011)", "about": "Part of a network of reactions for the thermal atomic layer deposition of IrSi on itself. The slab was cut from the crystal at rev-vdW-DF2's lattice (a = 5.556, b = 3.295, c = 6.265 Å), and is 7.4 Å thick, with its lowest 50% of atoms held and Si outermost. In rev-vdW-DF2 it had the lowest surface energy, by only 1 to 3%, of 38 endings of 9 low-index faces that aren't polar, each in its smallest cell, at chemical potentials midway between those of the film's equilibria with its two neighbouring solids. In rev-vdW-DF2's tests of this slab with Cl, CO and an adatom, a finer k-mesh than the energies' moved an energy of adsorption by up to 0.03 eV (1.6%), and more held layers by 0.07 eV (4.1%), where the percentages are of those energies' mean size.", "method": "Plane-wave PAW DFT. rev-vdW-DF2 made the structures and vibrations, from starts that learned potentials proposed, and r²SCAN+rVV10, optB88-vdW and RPBE are single points on those structures. optB88-vdW is close kin to rev-vdW-DF2, so their agreement shows little, and RPBE has no dispersion, so it binds large fragments too weakly. A star marks what is adsorbed. Each fragment is alone in its cell on a clean face, where a film that grows is crowded and rough. Energies are electronic, with no zero-point energy unless they say so. The slab is Ir48Si48, with its lowest 48 atoms held, in a cell of 1.57 nm² by 25 Å, with a dipole correction. Its k-mesh is 2×2 shifted for structures and 2×2 shifted for energies, which are extrapolated from a Gaussian smearing of 0.2 eV. Each energy had a search for lower electronic states. rev-vdW-DF2's also tested for a magnet, and the other methods have spin only where it found one. Free molecules and solids were relaxed in rev-vdW-DF2 too, in cells and meshes of their own, and each method has one cutoff for them and the slab. Atoms count as bonded within 1.22 times the sum of their covalent radii plus 0.1 Å, and hollows of different stacking aren't told apart. Wavenumbers are with the slab held still, so by the reduced mass the stretch of a bond to one of its atoms is too low, by up to about half where that atom is much the lighter.", "search": "The learned potential PET-MAD relaxed 112 starts, which were made by docking it at random sites. It then tried 96 changes to the lowest. Another learned potential relaxed 144 more starts. DFT relaxed 5 of the proposed structures.", "known_errors": ["Against 9 binding energies of H, O and small molecules on Ru, Rh and Ir, derived from measurements, the mean absolute error was 0.33 eV (29% of the mean size) in rev-vdW-DF2, 0.49 (43%) in r²SCAN+rVV10, 0.33 (29%) in optB88-vdW and 0.29 (25%) in RPBE. In rev-vdW-DF2, all of them were too strong. RPBE's error is mostly that of NH₃ and two alkanes, which it binds too weakly or not at all. In rev-vdW-DF2, 7 differences between them of over 0.2 eV (0.61 on average) were 25% off, and 100% had the right sign. So rev-vdW-DF2 missed our pass mark (0.2 eV and 25%, with differences under 50% off and 85% right in sign). Trends between faces are barely tested. No measured case had a halogen, a precursor or a large ligand, or was on Mo or a compound.", "A random 75 early fragments were searched again, about three times as hard and from another seed. In rev-vdW-DF2 that found a state over 0.1 eV lower (3% of a mean formation energy) in 6 of them, by at most 0.8 eV. The larger ones among them had had about 50 to 65 starts on PET-MAD, where later ones have 112."], "formation_energy_eV": {"reaction": "4 CH4(g) + 2 NH3(g) → CH3NC(CH2)NCH3* + 7 H2(g)", "rev-vdW-DF2": 3.44, "r²SCAN+rVV10": 3.79, "optB88-vdW": 3.39, "RPBE": 5.61, "range": "2.22 eV, 55% of their mean size (0.40 eV without RPBE)", "signs": "agree"}, "in_rev-vdW-DF2": {"bonded": "C to 1 Ir; N to 1 Si (×2)", "bonds_to_the_slab_Å": {"C1–Ir(s)": [2.2], "N5–Si(s)": [1.87], "N10–Si(s)": [1.86]}, "own_bonds_Å": {"C1–C4": 1.46, "C4–N5": 1.37, "N5–C6": 1.47, "C4–N10": 1.37, "N10–C11": 1.47}, "bader_charge_e": -1.11, "bader_charges_e": {"C1": -0.11, "C4": 0.86, "N5": -1.34, "C6": 0.32, "N10": -1.36, "C11": 0.33}, "work_function_eV": {"clean": 4.95, "with_it": 4.42}, "d_band_centre_of_the_bonded_atoms_when_clean_eV": -2.08, "largest_move_of_a_slab_atom_Å": 0.21, "poses_and_their_eV_above_it_on_the_structures_mesh": [["C to 1 Ir; N to 1 Si (×2)", 0.0], ["N to 1 Ir and 1 Si; N to 1 Si", 0.15], ["N to 1 Si (×2)", 0.16], ["C to 1 Ir (×2); N to 1 Si (×2)", 0.33]], "structure_Å": "C1 0.00 0.00 1.35; H2 0.18 1.05 1.58; H3 -1.02 -0.30 1.62; C4 1.01 -0.90 1.90; N5 2.28 -0.39 1.95; C6 3.40 -1.04 2.65; H7 4.24 -0.33 2.63; H8 3.12 -1.24 3.69; H9 3.73 -1.97 2.16; N10 0.60 -2.21 1.94; C11 1.27 -3.28 2.70; H12 0.58 -4.13 2.74; H13 1.46 -2.94 3.73; H14 2.21 -3.62 2.24; Ir(s) 0.31 -0.27 -0.81; Si(s) 2.59 0.03 0.15; Si(s) 0.13 -2.56 0.18"}, "run_times": ["a search for a fragment's poses with the learned potential PET-MAD (110 atoms): 758 s on 16 vCPUs (AMD EPYC).", "relaxations with a learned potential, and not DFT (110 atoms): 23 s on one shared H100.", "rev-vdW-DF2 relaxation of a slab, 6 runs (96 to 110 atoms): 55 to 639 s each on 16 vCPUs (AMD EPYC, Intel Xeon).", "rev-vdW-DF2 single point on a slab, with a search for lower electronic states, 3 runs (96 to 110 atoms): 29 to 275 s each on 16 vCPUs (AMD EPYC).", "r²SCAN+rVV10 single point on a slab, with a search for lower electronic states, 2 runs (96 to 110 atoms): 116 to 364 s each on 16 vCPUs (AMD EPYC, Intel Xeon).", "optB88-vdW single point on a slab, with a search for lower electronic states, 2 runs (96 to 110 atoms): 31 to 79 s each on 16 vCPUs (AMD EPYC, Intel Xeon).", "RPBE single point on a slab, with a search for lower electronic states, 2 runs (96 to 110 atoms): 21 to 28 s each on 16 vCPUs (AMD EPYC).", "rev-vdW-DF2 force constants of an adsorbate by finite differences in the DFT code, 3 runs (110 atoms): 534 to 919 s each on 16 vCPUs (AMD EPYC)."]}